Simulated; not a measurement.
{"pair": "Al–Cu", "atomic_numbers": [13, 29], "series": ["Short-range repulsion between Al and another atom", "Short-range repulsion between Cu and another atom"], "about": "The energy of two neutral atoms as they're pushed together, over that of the separate atoms in the same method. It sets how an ion scatters and slows in plasma etching, sputtering and implantation. Each value is that of the lowest electronic state found with the nuclei at rest. A real collision can be too fast to stay in that state, and can eject electrons, and in a solid the neighbours change the last few eV.", "method": "All-electron calculations in PySCF, spin-unrestricted, with scalar relativity (spin-free X2C), Gaussian nuclei, density fitting and no spin–orbit coupling. The basis is Dyall's uncontracted all-electron triple-zeta one, to which we added even-tempered diffuse functions, and d and f functions in its gaps. It has no counterpoise correction. Of the functionals, r²SCAN is the main one, and only ωB97M-V has a term for dispersion.", "search": "At each distance r²SCAN searched the spins and the numbers of filled σ, π, δ and φ orbitals, in the like double-zeta basis, with real orbitals and the symmetry C2v. It moved one electron at a time, tried the neighbouring distances' configurations and orbitals, and tried opposite spins on the two atoms. The other methods ranked up to twelve of its configurations within 2 eV of its lowest, in that basis. Its own lowest few and each of theirs were then run in the triple-zeta basis, where each method gives its lowest. They all start from r²SCAN's orbitals, so they can miss a state that it puts higher or lacks, as where Hartree–Fock would part the two spins further, or slide into another of the same symmetry. No solution's stability was tested, so one may be a saddle point, and too high. For each free atom, up to eight within 2 eV were run in every method. A d-block atom was also run from every high-spin filling of its s and d orbitals, and of their hybrids. Under about 100 eV, Hartree–Fock then made a like search of its own for the pair, and gives the lower of its two results. MP2 and CCSD(T) weren't run on that search's states.", "correlated_methods": "CCSD(T) is unrestricted MP2 in the triple-zeta basis, plus the difference between CCSD(T) and MP2 in the double-zeta one, without its highest empty orbitals. For the pair it's the lowest over the configurations that are lowest in r²SCAN, ωB97M-V or MP2. A run with an amplitude over 0.6 has broken down, and isn't counted, for the pair or for an atom. CCSD(T) also needs the same Hartree–Fock determinant in both bases. So under 100 eV it isn't given where a jump in the difference between their MP2 correlation energies suggests otherwise, as at about 0.2% of points. MP2 and CCSD(T) correlate the outer 30 of the 42 electrons, and are given only at distances where a gap still lies between those and the rest. In MP2 tests of four heavy pairs that freeze shallow shells, that raised the repulsion by up to 4% at 20 to 110 eV, and by up to 16% at a few eV.", "formulas": "ZBL, Kr–C and Molière aren't calculations of this pair. They're the general screened Coulomb formulas that simulators of sputtering and implantation use, with the last two on Firsov's screening length, as in SDTrimSP's manual (Mutzke et al., report IPP 2019-02).", "numerical_checks": "A sample of 89 pairs was searched again, about twice as widely. Atoms with open d shells are the hardest to search, and there is one such atom in 39 of those pairs, and two in 14. Of the sample's 1845 distances, the second search was over 0.05 eV lower at 5 (at worst by 0.08 eV, for Mg–La at 2.2 Å, or 4% of its energy of 2.11 eV), and the first at 4 (at worst by 0.12 eV, for Br–Zr at 2 Å, or 7.1% of its energy of -1.67 eV). At 24 test geometries of 12 pairs, a much finer grid, exact integrals on the same density, and dropping fewer nearly dependent functions each moved r²SCAN's repulsion by at most 0.004 eV, and at most 0.7%.", "lab_check": "This sort of pair hasn't been checked against measurements, which we have only for pairs of noble gases. Pairs of noble gases missed our check against 26 curves of 14 pairs, which were fitted to the scattering of fast beams between 1954 and 1974, and mostly come from one review (Leonas, Sov. Phys. Usp. 15, 266 (1973)). At the middles of those curves, from 0.4 to 78 eV, r²SCAN's closest approach is off by a mean 5.4% (the mark was 5%, the signed mean is +3.7% and the worst 13%), CCSD(T)'s by 5.4% and the ZBL formula's by 9.7%. In its changes between pairs, of a mean 0.61 Å, r²SCAN is off by 21% (the mark was a third), with the right sign in 219 of the 222 over 0.1 Å.", "free_atoms_in_r²SCAN": {"Al": {"spin": 1, "highest_filled_level_eV": -3.33}, "Cu": {"spin": 1, "highest_filled_level_eV": -4.91}}, "energies_eV": [{"distance_Å": 0.2, "r²SCAN": 7200.6, "LDA": 7187.8, "PBE0": 7197.8, "ωB97M-V": 7201.4, "Hartree–Fock": 7200.6, "MP2": 7202.4, "CCSD(T)": 7200.4, "ZBL": 7204.0, "Kr–C": 7337.0, "Molière": 7090.4}, {"distance_Å": 0.25, "r²SCAN": 4575.4, "LDA": 4564.6, "PBE0": 4573.5, "ωB97M-V": 4576.6, "Hartree–Fock": 4577.7, "MP2": 4579.2, "CCSD(T)": 4577.5, "ZBL": 4494.7, "Kr–C": 4638.0, "Molière": 4553.2}, {"distance_Å": 0.3, "r²SCAN": 2986.6, "LDA": 2978.4, "PBE0": 2985.1, "ωB97M-V": 2987.8, "Hartree–Fock": 2986.9, "MP2": 2989.3, "CCSD(T)": 2987.5, "ZBL": 2964.5, "Kr–C": 3101.0, "Molière": 3119.0}, {"distance_Å": 0.35, "r²SCAN": 2020.4, "LDA": 2013.4, "PBE0": 2019.6, "ωB97M-V": 2021.7, "Hartree–Fock": 2022.1, "MP2": 2023.3, "CCSD(T)": 2021.7, "ZBL": 2037.1, "Kr–C": 2156.8, "Molière": 2236.7}, {"distance_Å": 0.4, "r²SCAN": 1409.8, "LDA": 1403.5, "PBE0": 1409.4, "ωB97M-V": 1411.1, "Hartree–Fock": 1413.1, "MP2": 1412.9, "CCSD(T)": 1411.7, "ZBL": 1445.5, "Kr–C": 1545.3, "Molière": 1658.3}, {"distance_Å": 0.45, "r²SCAN": 1009.7, "LDA": 1004.1, "PBE0": 1009.3, "ωB97M-V": 1010.8, "Hartree–Fock": 1012.7, "MP2": 1012.3, "CCSD(T)": 1011.4, "ZBL": 1052.6, "Kr–C": 1133.5, "Molière": 1260.1}, {"distance_Å": 0.5, "r²SCAN": 741.7, "LDA": 736.8, "PBE0": 741.1, "ωB97M-V": 742.6, "Hartree–Fock": 743.3, "MP2": 744.0, "CCSD(T)": 742.8, "ZBL": 783.0, "Kr–C": 847.7, "Molière": 975.4}, {"distance_Å": 0.6, "r²SCAN": 428.3, "LDA": 424.9, "PBE0": 428.1, "ωB97M-V": 429.2, "Hartree–Fock": 429.5, "MP2": 430.6, "CCSD(T)": 429.3, "ZBL": 455.9, "Kr–C": 496.8, "Molière": 607.9}, {"distance_Å": 0.7, "r²SCAN": 257.2, "LDA": 254.8, "PBE0": 257.4, "ωB97M-V": 258.4, "Hartree–Fock": 258.7, "MP2": 259.1, "CCSD(T)": 258.5, "ZBL": 279.5, "Kr–C": 305.9, "Molière": 392.6}, {"distance_Å": 0.8, "r²SCAN": 150.9, "LDA": 148.9, "PBE0": 151.4, "ωB97M-V": 152.0, "Hartree–Fock": 152.2, "MP2": 152.3, "CCSD(T)": 151.9, "ZBL": 178.0, "Kr–C": 195.6, "Molière": 259.8}, {"distance_Å": 0.9, "r²SCAN": 89.0, "LDA": 87.42, "PBE0": 89.49, "ωB97M-V": 89.92, "Hartree–Fock": 90.72, "MP2": 89.78, "CCSD(T)": 89.53, "ZBL": 116.8, "Kr–C": 128.9, "Molière": 174.9}, {"distance_Å": 1.0, "r²SCAN": 53.82, "LDA": 52.64, "PBE0": 54.33, "ωB97M-V": 54.65, "Hartree–Fock": 55.32, "MP2": 54.55, "CCSD(T)": 54.33, "ZBL": 78.51, "Kr–C": 86.9, "Molière": 119.3}, {"distance_Å": 1.1, "r²SCAN": 33.23, "LDA": 32.3, "PBE0": 33.81, "ωB97M-V": 34.03, "Hartree–Fock": 34.92, "MP2": 33.9, "CCSD(T)": 33.75, "ZBL": 53.82, "Kr–C": 59.7, "Molière": 82.18}, {"distance_Å": 1.2, "r²SCAN": 20.85, "LDA": 20.1, "PBE0": 21.45, "ωB97M-V": 21.62, "Hartree–Fock": 22.67, "MP2": 21.47, "CCSD(T)": 21.42, "ZBL": 37.53, "Kr–C": 41.61, "Molière": 57.11}, {"distance_Å": 1.3, "r²SCAN": 13.1, "LDA": 12.37, "PBE0": 13.7, "ωB97M-V": 13.84, "Hartree–Fock": 15.06, "MP2": 13.64, "CCSD(T)": 13.7, "ZBL": 26.58, "Kr–C": 29.35, "Molière": 39.97}, {"distance_Å": 1.4, "r²SCAN": 8.048, "LDA": 7.149, "PBE0": 8.647, "ωB97M-V": 8.575, "Hartree–Fock": 10.15, "MP2": 8.274, "CCSD(T)": 8.395, "ZBL": 19.09, "Kr–C": 20.89, "Molière": 28.14}, {"distance_Å": 1.5, "r²SCAN": 4.568, "LDA": 3.618, "PBE0": 5.092, "ωB97M-V": 4.977, "Hartree–Fock": 6.864, "MP2": 4.598, "CCSD(T)": 4.824, "ZBL": 13.88, "Kr–C": 14.99, "Molière": 19.91}, {"distance_Å": 1.6, "r²SCAN": 2.099, "LDA": 1.199, "PBE0": 2.62, "ωB97M-V": 2.495, "Hartree–Fock": 4.615, "MP2": 2.07, "CCSD(T)": 2.362, "ZBL": 10.22, "Kr–C": 10.82, "Molière": 14.15}, {"distance_Å": 1.8, "r²SCAN": -0.756, "LDA": -1.564, "PBE0": -0.261, "ωB97M-V": -0.399, "Hartree–Fock": 1.971, "MP2": -0.807, "CCSD(T)": -0.513, "ZBL": 5.716, "Kr–C": 5.722, "Molière": 7.23}, {"distance_Å": 2.0, "r²SCAN": -2.015, "LDA": -2.742, "PBE0": -1.565, "ωB97M-V": -1.711, "Hartree–Fock": 0.711, "MP2": -2.0, "CCSD(T)": -1.784, "ZBL": 3.321, "Kr–C": 3.074, "Molière": 3.74}], "closest_approach": {"about": "The turning point of a head-on collision with that energy in the centre-of-mass frame, by interpolating each method's energies.", "values": [{"energy_eV": 1, "distance_Å": {"r²SCAN": 1.66, "LDA": 1.61, "PBE0": 1.693, "ωB97M-V": 1.684, "Hartree–Fock": 1.937, "MP2": 1.657, "CCSD(T)": 1.676, "ZBL": 2.487, "Kr–C": 2.37, "Molière": 2.409}, "formulas'_errors_in_%_of_r²SCAN's_distance": {"ZBL": 49.8, "Kr–C": 42.8, "Molière": 45.1}, "of_the_methods_but_Hartree–Fock": {"spread_in_%_of_r²SCAN's_distance": 5.0, "against_ZBL": "all stop the atoms closer together"}}, {"energy_eV": 3, "distance_Å": {"r²SCAN": 1.559, "LDA": 1.522, "PBE0": 1.582, "ωB97M-V": 1.576, "Hartree–Fock": 1.704, "MP2": 1.559, "CCSD(T)": 1.57, "ZBL": 2.039, "Kr–C": 2.008, "Molière": 2.068}, "formulas'_errors_in_%_of_r²SCAN's_distance": {"ZBL": 30.8, "Kr–C": 28.8, "Molière": 32.6}, "of_the_methods_but_Hartree–Fock": {"spread_in_%_of_r²SCAN's_distance": 3.8, "against_ZBL": "all stop the atoms closer together"}}, {"energy_eV": 10, "distance_Å": {"r²SCAN": 1.357, "LDA": 1.341, "PBE0": 1.369, "ωB97M-V": 1.369, "Hartree–Fock": 1.404, "MP2": 1.364, "CCSD(T)": 1.365, "ZBL": 1.607, "Kr–C": 1.624, "Molière": 1.703}, "formulas'_errors_in_%_of_r²SCAN's_distance": {"ZBL": 18.5, "Kr–C": 19.7, "Molière": 25.5}, "of_the_methods_but_Hartree–Fock": {"spread_in_%_of_r²SCAN's_distance": 2.1, "against_ZBL": "all stop the atoms closer together"}}, {"energy_eV": 30, "distance_Å": {"r²SCAN": 1.122, "LDA": 1.115, "PBE0": 1.126, "ωB97M-V": 1.127, "Hartree–Fock": 1.134, "MP2": 1.126, "CCSD(T)": 1.126, "ZBL": 1.264, "Kr–C": 1.294, "Molière": 1.382}, "formulas'_errors_in_%_of_r²SCAN's_distance": {"ZBL": 12.7, "Kr–C": 15.3, "Molière": 23.2}, "of_the_methods_but_Hartree–Fock": {"spread_in_%_of_r²SCAN's_distance": 1.1, "against_ZBL": "all stop the atoms closer together"}}, {"energy_eV": 100, "distance_Å": {"r²SCAN": 0.878, "LDA": 0.874, "PBE0": 0.878, "ωB97M-V": 0.879, "Hartree–Fock": 0.881, "MP2": 0.879, "CCSD(T)": 0.879, "ZBL": 0.938, "Kr–C": 0.964, "Molière": 1.047}, "formulas'_errors_in_%_of_r²SCAN's_distance": {"ZBL": 6.9, "Kr–C": 9.8, "Molière": 19.3}, "of_the_methods_but_Hartree–Fock": {"spread_in_%_of_r²SCAN's_distance": 0.6, "against_ZBL": "all stop the atoms closer together"}}, {"energy_eV": 300, "distance_Å": {"r²SCAN": 0.67, "LDA": 0.668, "PBE0": 0.67, "ωB97M-V": 0.671, "Hartree–Fock": 0.671, "MP2": 0.671, "CCSD(T)": 0.671, "ZBL": 0.685, "Kr–C": 0.704, "Molière": 0.765}, "formulas'_errors_in_%_of_r²SCAN's_distance": {"ZBL": 2.2, "Kr–C": 5.1, "Molière": 14.1}, "of_the_methods_but_Hartree–Fock": {"spread_in_%_of_r²SCAN's_distance": 0.5, "against_ZBL": "all stop the atoms closer together"}}, {"energy_eV": 1000, "distance_Å": {"r²SCAN": 0.4515, "LDA": 0.4506, "PBE0": 0.4514, "ωB97M-V": 0.4517, "Hartree–Fock": 0.452, "MP2": 0.4519, "CCSD(T)": 0.4518, "ZBL": 0.4584, "Kr–C": 0.4712, "Molière": 0.495}, "formulas'_errors_in_%_of_r²SCAN's_distance": {"ZBL": 1.5, "Kr–C": 4.4, "Molière": 9.6}, "of_the_methods_but_Hartree–Fock": {"spread_in_%_of_r²SCAN's_distance": 0.3, "against_ZBL": "all stop the atoms closer together"}}, {"energy_eV": 3000, "distance_Å": {"r²SCAN": 0.2994, "LDA": 0.2991, "PBE0": 0.2994, "ωB97M-V": 0.2995, "Hartree–Fock": 0.2995, "MP2": 0.2996, "CCSD(T)": 0.2995, "ZBL": 0.2985, "Kr–C": 0.3044, "Molière": 0.3055}, "formulas'_errors_in_%_of_r²SCAN's_distance": {"ZBL": -0.3, "Kr–C": 1.6, "Molière": 2.0}, "of_the_methods_but_Hartree–Fock": {"spread_in_%_of_r²SCAN's_distance": 0.1, "against_ZBL": "all stop the atoms farther apart"}}]}, "momentum_transfer_cross_section": {"about": "The classical scattering integral of 1 − cos θ over the impact area, at that energy in the centre-of-mass frame, by our own quadrature. A calculated curve counts only where it's positive, so the pair's attraction is left out. The nuclear stopping is the energy that the moving atom loses to one at rest, integrated over the impact area, and so is that area times half its loss in a head-on collision. It's for the elements' mean masses, and leaves out electronic stopping.", "values": [{"energy_eV": 100, "area_Å²": {"r²SCAN": 2.83, "LDA": 2.81, "PBE0": 2.84, "ωB97M-V": 2.85, "MP2": 2.85, "CCSD(T)": 2.84, "ZBL": 3.34, "Kr–C": 3.53, "Molière": 4.12}, "formulas'_errors_in_%_of_r²SCAN's_area": {"ZBL": 17.9, "Kr–C": 24.5, "Molière": 45.4}, "nuclear_stopping": {"Al on Cu": {"energy_in_the_laboratory_eV": 142, "eV_Å²": {"r²SCAN": 169.0, "ZBL": 199.0}}, "Cu on Al": {"energy_in_the_laboratory_eV": 336, "eV_Å²": {"r²SCAN": 398.0, "ZBL": 469.0}}}}, {"energy_eV": 300, "area_Å²": {"r²SCAN": 1.72, "LDA": 1.71, "PBE0": 1.72, "ωB97M-V": 1.72, "MP2": 1.73, "CCSD(T)": 1.72, "ZBL": 1.85, "Kr–C": 1.95, "Molière": 2.32}, "formulas'_errors_in_%_of_r²SCAN's_area": {"ZBL": 7.4, "Kr–C": 13.6, "Molière": 34.8}, "nuclear_stopping": {"Al on Cu": {"energy_in_the_laboratory_eV": 427, "eV_Å²": {"r²SCAN": 307.0, "ZBL": 330.0}}, "Cu on Al": {"energy_in_the_laboratory_eV": 1007, "eV_Å²": {"r²SCAN": 724.0, "ZBL": 778.0}}}}, {"energy_eV": 1000, "area_Å²": {"r²SCAN": 0.842, "LDA": 0.839, "PBE0": 0.841, "ωB97M-V": 0.843, "MP2": 0.844, "CCSD(T)": 0.843, "ZBL": 0.87, "Kr–C": 0.92, "Molière": 1.05}, "formulas'_errors_in_%_of_r²SCAN's_area": {"ZBL": 3.3, "Kr–C": 9.3, "Molière": 25.2}, "nuclear_stopping": {"Al on Cu": {"energy_in_the_laboratory_eV": 1425, "eV_Å²": {"r²SCAN": 502.0, "ZBL": 518.0}}, "Cu on Al": {"energy_in_the_laboratory_eV": 3355, "eV_Å²": {"r²SCAN": 1180.0, "ZBL": 1220.0}}}}, {"energy_eV": 3000, "area_Å²": {"r²SCAN": 0.388, "LDA": 0.387, "PBE0": 0.388, "ωB97M-V": 0.389, "MP2": 0.389, "CCSD(T)": 0.389, "ZBL": 0.392, "Kr–C": 0.411, "Molière": 0.435}, "formulas'_errors_in_%_of_r²SCAN's_area": {"ZBL": 0.8, "Kr–C": 5.9, "Molière": 12.0}, "nuclear_stopping": {"Al on Cu": {"energy_in_the_laboratory_eV": 4274, "eV_Å²": {"r²SCAN": 694.0, "ZBL": 700.0}}, "Cu on Al": {"energy_in_the_laboratory_eV": 10065, "eV_Å²": {"r²SCAN": 1640.0, "ZBL": 1650.0}}}}]}, "electronic_states": {"about": "In r²SCAN. The screening is the energy as a share of the bare nuclei's repulsion. The spin is the excess of electrons with one spin over those with the other, or 2S. Where S² is well over S(S + 1), the determinant mixes several spin states, and its spin needn't be the true ground state's. Other methods' spins are given where their lowest configuration's differs. A dipole is positive if the second atom's end is. The next configuration's energy is over the lowest's, and is given only where one that was run lies within 1 eV. It has to differ in its numbers of σ, π, δ or φ electrons, or of doubly filled orbitals.", "values": [{"distance_Å": 0.2, "screening": 0.265, "electrons": "18 σ, 20 π, 4 δ", "spin": 0, "S²": 0.0, "highest_filled_level_eV": -4.65, "dipole_D": -5.86, "starts_tried": 7}, {"distance_Å": 0.25, "screening": 0.211, "electrons": "20 σ, 18 π, 4 δ", "spin": 2, "S²": 2.01, "highest_filled_level_eV": -3.52, "dipole_D": -4.07, "starts_tried": 12}, {"distance_Å": 0.3, "screening": 0.165, "electrons": "20 σ, 18 π, 4 δ", "spin": 2, "S²": 2.01, "highest_filled_level_eV": -3.36, "dipole_D": -3.72, "starts_tried": 14}, {"distance_Å": 0.35, "screening": 0.13, "electrons": "20 σ, 18 π, 4 δ", "spin": 2, "S²": 2.01, "highest_filled_level_eV": -3.43, "dipole_D": -2.53, "starts_tried": 13}, {"distance_Å": 0.4, "screening": 0.104, "electrons": "20 σ, 18 π, 4 δ", "spin": 2, "S²": 2.01, "highest_filled_level_eV": -4.07, "dipole_D": 0.18, "starts_tried": 11}, {"distance_Å": 0.45, "screening": 0.0837, "electrons": "20 σ, 18 π, 4 δ", "spin": 2, "S²": 2.01, "highest_filled_level_eV": -5.5, "dipole_D": 0.73, "starts_tried": 11}, {"distance_Å": 0.5, "screening": 0.0683, "electrons": "19 σ, 19 π, 4 δ", "spin": 2, "S²": 2.01, "highest_filled_level_eV": -4.92, "dipole_D": 1.49, "next_configuration_eV": 0.43, "starts_tried": 11}, {"distance_Å": 0.6, "screening": 0.0473, "electrons": "19 σ, 19 π, 4 δ", "spin": 2, "S²": 2.01, "highest_filled_level_eV": -5.32, "dipole_D": 2.11, "next_configuration_eV": 0.56, "starts_tried": 14}, {"distance_Å": 0.7, "screening": 0.0332, "electrons": "20 σ, 18 π, 4 δ", "spin": 4, "S²": 6.0, "highest_filled_level_eV": -4.76, "dipole_D": -0.53, "next_configuration_eV": 0.56, "starts_tried": 17}, {"distance_Å": 0.8, "screening": 0.0222, "electrons": "20 σ, 18 π, 4 δ", "spin": 2, "S²": 2.59, "highest_filled_level_eV": -5.68, "dipole_D": 0.49, "spin_in_other_methods": {"Hartree–Fock": 4, "MP2": 4}, "next_configuration_eV": 0.23, "starts_tried": 18}, {"distance_Å": 0.9, "screening": 0.0148, "electrons": "20 σ, 18 π, 4 δ", "spin": 2, "S²": 2.09, "highest_filled_level_eV": -5.01, "dipole_D": 0.95, "next_configuration_eV": 0.43, "starts_tried": 16}, {"distance_Å": 1.0, "screening": 0.00991, "electrons": "20 σ, 18 π, 4 δ", "spin": 2, "S²": 2.01, "highest_filled_level_eV": -4.61, "dipole_D": 0.86, "next_configuration_eV": 0.02, "starts_tried": 13}, {"distance_Å": 1.1, "screening": 0.00673, "electrons": "21 σ, 17 π, 4 δ", "spin": 2, "S²": 2.02, "highest_filled_level_eV": -4.53, "dipole_D": -0.33, "next_configuration_eV": 0.34, "starts_tried": 12}, {"distance_Å": 1.2, "screening": 0.00461, "electrons": "21 σ, 17 π, 4 δ", "spin": 2, "S²": 2.02, "highest_filled_level_eV": -4.28, "dipole_D": -0.3, "next_configuration_eV": 0.64, "starts_tried": 12}, {"distance_Å": 1.3, "screening": 0.00314, "electrons": "21 σ, 17 π, 4 δ", "spin": 2, "S²": 2.02, "highest_filled_level_eV": -4.1, "dipole_D": -0.22, "spin_in_other_methods": {"LDA": 0}, "next_configuration_eV": 0.35, "starts_tried": 12}, {"distance_Å": 1.4, "screening": 0.00208, "electrons": "21 σ, 17 π, 4 δ", "spin": 2, "S²": 2.02, "highest_filled_level_eV": -3.96, "dipole_D": -0.11, "spin_in_other_methods": {"LDA": 0, "ωB97M-V": 0, "MP2": 0, "CCSD(T)": 0}, "next_configuration_eV": 0.11, "starts_tried": 12}, {"distance_Å": 1.5, "screening": 0.00126, "electrons": "22 σ, 16 π, 4 δ", "spin": 0, "S²": 0.0, "highest_filled_level_eV": -4.25, "dipole_D": 0.08, "spin_in_other_methods": {"Hartree–Fock": 2}, "next_configuration_eV": 0.1, "starts_tried": 11}, {"distance_Å": 1.6, "screening": 0.000619, "electrons": "22 σ, 16 π, 4 δ", "spin": 0, "S²": 0.0, "highest_filled_level_eV": -4.32, "dipole_D": 0.2, "spin_in_other_methods": {"Hartree–Fock": 2}, "next_configuration_eV": 0.29, "starts_tried": 11}, {"distance_Å": 1.8, "screening": -0.000251, "electrons": "22 σ, 16 π, 4 δ", "spin": 0, "S²": 0.0, "highest_filled_level_eV": -4.44, "dipole_D": 0.31, "spin_in_other_methods": {"Hartree–Fock": 2}, "next_configuration_eV": 0.6, "starts_tried": 8}, {"distance_Å": 2.0, "screening": -0.000742, "electrons": "22 σ, 16 π, 4 δ", "spin": 0, "S²": 0.0, "highest_filled_level_eV": -4.53, "dipole_D": 0.22, "spin_in_other_methods": {"Hartree–Fock": 2}, "next_configuration_eV": 0.84, "starts_tried": 12}]}, "convergence_with_the_basis": [{"distance_Å": 0.3, "r²SCAN_eV": {"double_zeta": 3032.6, "triple_zeta": 2986.6, "quadruple_zeta": 2984.0}, "triple_over_quadruple_in_%": 0.1}, {"distance_Å": 0.7, "r²SCAN_eV": {"double_zeta": 259.9, "triple_zeta": 257.2, "quadruple_zeta": 257.1}, "triple_over_quadruple_in_%": 0.1}, {"distance_Å": 1.1, "r²SCAN_eV": {"double_zeta": 33.64, "triple_zeta": 33.23, "quadruple_zeta": 33.18}, "triple_over_quadruple_in_%": 0.1}, {"distance_Å": 1.6, "r²SCAN_eV": {"double_zeta": 2.219, "triple_zeta": 2.099, "quadruple_zeta": 2.083}, "triple_over_quadruple_in_%": 0.8}], "against_VASP": {"about": "How close VASP's PAW files can come. These are other runs than those above: r²SCAN without spin and with Fermi smearing of 0.3 eV, for the pair and its atoms, so that both codes treat spin and occupations alike. The values are free energies. VASP had its PBE-made files, a cubic box of 11 Å and the stated cutoff. Its error is against PySCF with all electrons, and includes those of its frozen cores, its overlapping spheres, its cutoff and its box, and that of PySCF's basis. The box's reached 3.5% in tests with Cs, at 3 eV. VASP's error is given as a percentage only where the all-electron repulsion is over 3 eV. A null is a run that didn't converge or finish, as VASP's may not where its spheres overlap far.", "values": [{"distance_Å": 0.8, "all_electrons_eV": 151.8, "VASP_eV": {"Al and Cu at 400 eV": 31.07, "Al and Cu_pv at 400 eV": 27.86, "Al_sv_GW and Cu_sv_GW at 900 eV": null}, "error_in_%": {"Al and Cu at 400 eV": -79.5, "Al and Cu_pv at 400 eV": -81.6}}, {"distance_Å": 0.9, "all_electrons_eV": 89.4, "VASP_eV": {"Al and Cu at 400 eV": 24.86, "Al and Cu_pv at 400 eV": 25.3, "Al_sv_GW and Cu_sv_GW at 900 eV": null}, "error_in_%": {"Al and Cu at 400 eV": -72.2, "Al and Cu_pv at 400 eV": -71.7}}, {"distance_Å": 1.0, "all_electrons_eV": 53.99, "VASP_eV": {"Al and Cu at 400 eV": 21.67, "Al and Cu_pv at 400 eV": 24.51, "Al_sv_GW and Cu_sv_GW at 900 eV": 26.12}, "error_in_%": {"Al and Cu at 400 eV": -59.9, "Al and Cu_pv at 400 eV": -54.6, "Al_sv_GW and Cu_sv_GW at 900 eV": -51.6}}, {"distance_Å": 1.1, "all_electrons_eV": 33.47, "VASP_eV": {"Al and Cu at 400 eV": 18.74, "Al and Cu_pv at 400 eV": 22.0, "Al_sv_GW and Cu_sv_GW at 900 eV": 26.3}, "error_in_%": {"Al and Cu at 400 eV": -44.0, "Al and Cu_pv at 400 eV": -34.3, "Al_sv_GW and Cu_sv_GW at 900 eV": -21.4}}, {"distance_Å": 1.2, "all_electrons_eV": 21.1, "VASP_eV": {"Al and Cu at 400 eV": 15.21, "Al and Cu_pv at 400 eV": 17.61, "Al_sv_GW and Cu_sv_GW at 900 eV": 20.44}, "error_in_%": {"Al and Cu at 400 eV": -27.9, "Al and Cu_pv at 400 eV": -16.5, "Al_sv_GW and Cu_sv_GW at 900 eV": -3.1}}, {"distance_Å": 1.3, "all_electrons_eV": 13.29, "VASP_eV": {"Al and Cu at 400 eV": 11.34, "Al and Cu_pv at 400 eV": 12.64, "Al_sv_GW and Cu_sv_GW at 900 eV": 13.61}, "error_in_%": {"Al and Cu at 400 eV": -14.7, "Al and Cu_pv at 400 eV": -4.9, "Al_sv_GW and Cu_sv_GW at 900 eV": 2.4}}, {"distance_Å": 1.4, "all_electrons_eV": 8.142, "VASP_eV": {"Al and Cu at 400 eV": 7.659, "Al and Cu_pv at 400 eV": 8.182, "Al_sv_GW and Cu_sv_GW at 900 eV": 8.372}, "error_in_%": {"Al and Cu at 400 eV": -5.9, "Al and Cu_pv at 400 eV": 0.5, "Al_sv_GW and Cu_sv_GW at 900 eV": 2.8}}, {"distance_Å": 1.5, "all_electrons_eV": 4.651, "VASP_eV": {"Al and Cu at 400 eV": 4.601, "Al and Cu_pv at 400 eV": 4.752, "Al_sv_GW and Cu_sv_GW at 900 eV": 4.746}, "error_in_%": {"Al and Cu at 400 eV": -1.1, "Al and Cu_pv at 400 eV": 2.2, "Al_sv_GW and Cu_sv_GW at 900 eV": 2.0}}, {"distance_Å": 1.6, "all_electrons_eV": 2.251, "VASP_eV": {"Al and Cu at 400 eV": 2.283, "Al and Cu_pv at 400 eV": 2.3, "Al_sv_GW and Cu_sv_GW at 900 eV": 2.279}}, {"distance_Å": 1.8, "all_electrons_eV": -0.523, "VASP_eV": {"Al and Cu at 400 eV": -0.498, "Al and Cu_pv at 400 eV": -0.519, "Al_sv_GW and Cu_sv_GW at 900 eV": -0.525}}, {"distance_Å": 2.0, "all_electrons_eV": -1.743, "VASP_eV": {"Al and Cu at 400 eV": -1.734, "Al and Cu_pv at 400 eV": -1.754, "Al_sv_GW and Cu_sv_GW at 900 eV": -1.751}}]}, "run_times": ["a free atom's levels in PySCF, in r²SCAN and then Hartree–Fock, to choose its frozen core, 2 runs (1 atoms): 2 to 3 s each on 16 vCPUs (AMD EPYC).", "all-electron runs of a free atom in PySCF: a search of its configurations in r²SCAN, and then LDA, PBE0, ωB97M-V, Hartree–Fock, MP2 and CCSD(T), 2 runs (1 atoms): 10 to 32 s each on 16 vCPUs (AMD EPYC).", "all-electron runs of the pair at each distance in PySCF: a search of its configurations in r²SCAN, and then LDA, PBE0, ωB97M-V, Hartree–Fock, MP2 and CCSD(T) (2 atoms): 2,137 s on 16 vCPUs (AMD EPYC).", "a search of the pair's configurations, in all-electron Hartree–Fock in PySCF (2 atoms): 374 s on 16 vCPUs (AMD EPYC).", "all-electron runs of a free atom in PySCF, from each high-spin filling of its s and d orbitals: r²SCAN, LDA, PBE0, ωB97M-V, Hartree–Fock, MP2 and CCSD(T) (1 atoms): 25 s on 16 vCPUs (Intel Xeon).", "all-electron r²SCAN single points without spin in PySCF, of the pair and its atoms (2 atoms): 62 s on 16 vCPUs (Intel Xeon)."]}